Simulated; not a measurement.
{"formula": "Mg6GaSi", "space_group": "Amm2", "property": "Bader charges", "method": {"name": "r²SCAN, with Bader's analysis of the density", "program": "our DFT code", "known_error": "In our tests on over 100 crystals, our DFT code's and VASP's mean charges of an element differed by 0.01 e in the median, and by about 0.3 e at most, in perchlorates, where our DFT code's match a calculation with all the electrons."}, "notes": ["Sites are numbered by element in the order of the structure's list, and are given only where an element's atoms differ by 0.05 e or more.", "A Bader charge is not an oxidation state: in a salt it's usually smaller, and in an alloy it also counts how the atoms share the space.", "Our own script averages the atoms' charges, and gives any maximum of the density on a bond between two like atoms of a non-metal or metalloid to those atoms.", "Electrons between the atoms, as in an electride, count as an atom's unless the density has a maximum there."], "structure": {"cell": {"a": 4.341, "b": 7.777, "c": 9.592}, "sites": [["Mg", "2a", 0, 0, 0], ["Mg", "2b", 0.5, 0, 0.2227], ["Mg", "4d", 0, 0.203, 0.724], ["Mg", "4e", 0.5, 0.2065, 0.4921], ["Ga", "2a", 0, 0, 0.415], ["Si", "2b", 0.5, 0, 0.8079]], "relaxed_in": "r²SCAN", "starting_structure": "a calculated one from the Alexandria database"}, "values": {"mean_charges_e": {"Mg": 0.99, "Ga": -2.91, "Si": -3.01}, "charges_of_unlike_sites_e": {"Mg1": 1.19, "Mg2": 0.63, "Mg3": 0.75, "Mg4": 1.29}, "mean_basin_volumes_Å3": {"Mg": 12.2, "Ga": 44.1, "Si": 44.7}}, "ground_state": {"method": "r²SCAN", "program": "our DFT code", "energy_above_hull_meV_per_atom": 98, "magnetic_order": "none"}, "run_times": {"this_property": ["Our DFT code, r²SCAN single point with Bader charges (8 atoms, 540 k-points): 61 s on 4 vCPUs (Intel Xeon)."]}}